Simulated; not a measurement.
{"formula": "La7SbS5", "space_group": "Cmcm", "property": "relaxed structure and formation energy", "method": {"name": "r²SCAN+rVV10", "program": "dft", "known_error": "On compounds with a large volume per atom in our tests, it missed measured formation enthalpies by 0.06 eV per atom and volumes by 1.7% on average. Its competing phases and elements may have used any of our builds. Put on one zero, their energies agreed within 0.13 meV per atom in nine of ten, but about one magnetic run in fifty ended in another state."}, "notes": ["A learned potential took the relaxation's first steps, and DFT finished it. No distortion of lower symmetry was looked for, except any that an order of spins or orbitals brings, so the crystal may be unstable against one.", "The values with spin–orbit coupling rest on a further run, with no atom moved and the spins started along c. All the others leave it out.", "The hull is built from a list of measured and predicted phases of these elements, in the same method. Most of those were relaxed by a learned potential and then loosely by DFT, which in a few left the potential's cell as it was.", "The states at the Fermi level are averaged over about 0.1 eV.", "A label such as La1 counts that element's sites, in the structure's order.", "The formation energy is relative to double hcp La, rhombohedral Sb and orthorhombic S₈.", "Our list of phases has no other structure of this formula, so none was compared."], "caution": "Some of these results are doubtful; see the notes after them.", "values": {"formation_energy_eV_per_atom": -2.113, "energy_above_hull_meV_per_atom": 36, "cohesive_energy_eV_per_atom": 5.79, "band_gap_eV": 0.0, "states_at_fermi_level_per_eV_per_atom": 0.6, "unenhanced_sommerfeld_coefficient_mJ_per_K2_per_mol_of_atoms": 1.41, "density_g_per_cm3": 5.82, "volume_Å3_per_atom": 27.51, "magnetic_order": "antiferromagnetic", "kind_of_order_is_decided_in_this_method": true, "net_moment_μB_per_formula_unit": 0.0, "formation_energy_with_spin_orbit_eV_per_atom": -2.114, "band_gap_with_spin_orbit_eV": 0.0, "states_at_fermi_level_with_spin_orbit_per_eV_per_atom": 0.6, "dimensions_of_bonding": 3, "is_polar": false, "nearest_neighbours_Å": {"La–S": 2.86, "La–Sb": 3.2}, "neighbours": {"La1": "2 S at 2.86 Å (142° apart), 2 Sb at 3.20 Å and 4 La at 3.97 Å", "La2": "5 S (2 at 2.92, 2 at 2.96 and 1 at 3.02 Å), 1 Sb at 3.74 Å and 12 La at 4.03 to 4.23 Å", "La3": "3 S (1 at 2.87 and 2 at 2.92 Å), 2 Sb at 3.30 Å and 8 La at 3.81 to 4.08 Å", "La4": "6 S (1 at 2.88, 1 at 2.90 and 4 at 2.95 Å) and 12 La at 4.03 to 4.23 Å [LaS₆ octahedron]", "Sb": "8 La (2 at 3.20, 4 at 3.30 and 2 at 3.74 Å) [1 more La at 4.45 Å]", "S1": "6 La (4 at 2.95 and 2 at 3.02 Å)", "S2": "6 La at 2.87 to 2.96 Å", "S3": "6 La (1 at 2.86, 1 at 2.88 and 4 at 2.92 Å)"}, "lowest_mixture_of_other_formulas": [{"formula": "LaS", "space_group": "Fm-3m", "share_of_atoms": 0.769, "formation_energy_eV_per_atom": -2.466, "structure_is_from": "the Materials Project"}, {"formula": "La2Sb", "space_group": "I4/mmm", "share_of_atoms": 0.231, "formation_energy_eV_per_atom": -1.091, "structure_is_from": "the Materials Project"}], "energy_above_that_mixture_meV_per_atom": 36}, "structure": {"cell": {"a": 4.227, "b": 13.694, "c": 24.713}, "sites": [["La", "4c", 0, 0.4753, 0.25], ["La", "8f", 0, 0.0944, 0.6104], ["La", "8f", 0, 0.1772, 0.173], ["La", "8f", 0, 0.3645, 0.536], ["Sb", "4c", 0, 0.8, 0.25], ["S", "4a", 0, 0, 0], ["S", "8f", 0, 0.2729, 0.0699], ["S", "8f", 0, 0.4576, 0.6404]], "relaxed_in": "r²SCAN+rVV10", "before_relaxation": {"source": "a calculated one from the Alexandria database", "space_group": "Cmcm", "cell": {"a": 4.23, "b": 13.701, "c": 24.858}, "sites": [["La", "4c", 0, 0.4769, 0.25], ["La", "8f", 0, 0.0925, 0.6096], ["La", "8f", 0, 0.1784, 0.1727], ["La", "8f", 0, 0.3641, 0.5362], ["Sb", "4c", 0, 0.8003, 0.25], ["S", "4a", 0, 0, 0], ["S", "8f", 0, 0.2736, 0.0699], ["S", "8f", 0, 0.4564, 0.6407]]}}, "notes_on_the_results": {"notes": ["Through its 2 to 6 S, each La shares edges with 0 to 12 La, and corners with 6 to 10 La (La–S–La 87 to 180°). That count leaves out Sb.", "Only some starts reach its moments, and DFT often gives such a metal moments that the real one lacks, so this one's may not be real."]}, "run_times": {"relaxation_and_ground_state": ["The learned potential PET-MAD, first guess at the structure, which DFT may not use (26 atoms): 24 s on 4 vCPUs (AMD EPYC).", "r²SCAN+rVV10 single point, 13 runs: from 14 s (26 atoms, 48 k-points, light settings) to 3.4 min (52 atoms, 80 k-points, spin-polarised) on 16 vCPUs, summing to 13 min.", "r²SCAN+rVV10 relaxation, 2 runs (26 atoms, 54 k-points, 5 steps): 20 s and 47 s (spin-polarised) on 16 vCPUs (AMD EPYC).", "r²SCAN+rVV10 single point with band energies (52 atoms, 80 k-points, bands at 54 k-points, spin-polarised): 2.7 min on 16 vCPUs (AMD EPYC).", "r²SCAN+rVV10 single point with density of states (52 atoms, 24 k-points, 192-point k-mesh for the density of states, spin-polarised): 3.0 min on 16 vCPUs (Intel Xeon).", "r²SCAN+rVV10+SOC single point with density of states (52 atoms, 24 k-points, 192-point k-mesh for the density of states): 10 min on 16 vCPUs (AMD EPYC).", "Together these used 8.0 vCPU-hours."]}}